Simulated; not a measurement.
{"material": "Nb2SnC", "structure_type": "space group P6_3/mmc", "space_group": "P6_3/mmc (194)", "method": "Plane-wave PAW DFT, on a perfect, fully ordered crystal. r²SCAN, PBEsol and RPBE each relaxed it at 0 K within its space group, and searched its primitive cell for a lower electronic or magnetic state. Each keeps its own lattice. The main method is r²SCAN, whose lattice and moments any further method takes, with no such search. Spin–orbit coupling is left out unless it's named. The linearised Boltzmann equation was solved with harmonic phonons and their couplings from density-functional perturbation theory. It leaves out thermal expansion, anharmonicity, defects, and scattering by other electrons or by spins. A mean resistivity is that of the mean conductivity. A mean free path is the Fermi surface's ρλ over the resistivity, unless it's weighted by the current.", "lab_check": "This method missed its lab check. At room temperature the main method differed from the measured phonon-limited resistivities of 10 compounds by a factor of 1.6 on average (7 too low). Studies of one compound can differ by 70%. It differed from 16 less certain values, most of which include defects' resistance, by a factor of 1.9 on average (15 too low).", "conventional_cell_by_method": {"r²SCAN": {"a_A": 3.265, "c_A": 13.7842}, "PBEsol": {"a_A": 3.2301, "c_A": 13.7607}, "RPBE": {"a_A": 3.2817, "c_A": 13.9889}}, "primitive_cell_in_r²SCAN": {"vectors_A": [[3.265, 0.0, 0.0], [-1.6325, 2.8276, 0.0], [0.0, 0.0, 13.7842]], "fractional_sites": [["Nb", 0.3333, 0.6667, 0.5826], ["Nb", 0.6667, 0.3333, 0.0826], ["Nb", 0.6667, 0.3333, 0.4174], ["Nb", 0.3333, 0.6667, 0.9174], ["Sn", 0.3333, 0.6667, 0.25], ["Sn", 0.6667, 0.3333, 0.75], ["C", 0.0, 0.0, 0.0], ["C", 0.0, 0.0, 0.5]]}, "by_method": {"r²SCAN": {"resistivity_uohm_cm": {"295 K": {"along a": 14.1, "along c": 30.3, "mean": 17.1}, "373 K": {"along a": 18.6, "along c": 40.1, "mean": 22.7}, "673 K": {"along a": 36.0, "along c": 77.2, "mean": 43.8}}, "at_295_K": {"mean_free_path_nm": {"along a": 6.95, "along c": 5.97}, "current_weighted_mean_free_path_nm": {"along a": 7.33, "along c": 6.51}}, "on_the_0_K_Fermi_surface": {"electron_phonon_coupling": 0.468, "transport_coupling": {"along a": 0.498, "along c": 0.528}, "log_mean_phonon_meV": 22.8, "squared_plasma_energy_eV2": {"along a": 36.7, "along c": 17.8}}}, "PBEsol": {"resistivity_uohm_cm": {"295 K": {"along a": 11.9, "along c": 25.2, "mean": 14.4}, "373 K": {"along a": 15.7, "along c": 33.4, "mean": 19.1}, "673 K": {"along a": 30.5, "along c": 64.9, "mean": 37.1}}, "at_295_K": {"mean_free_path_nm": {"along a": 7.89, "along c": 6.87}, "current_weighted_mean_free_path_nm": {"along a": 8.3, "along c": 7.42}}, "on_the_0_K_Fermi_surface": {"electron_phonon_coupling": 0.404, "transport_coupling": {"along a": 0.428, "along c": 0.452}, "log_mean_phonon_meV": 23.5, "squared_plasma_energy_eV2": {"along a": 37.0, "along c": 18.2}}}, "RPBE": {"resistivity_uohm_cm": {"295 K": {"along a": 13.6, "along c": 29.3, "mean": 16.6}, "373 K": {"along a": 18.0, "along c": 38.7, "mean": 21.9}, "673 K": {"along a": 34.6, "along c": 74.0, "mean": 42.1}}, "at_295_K": {"mean_free_path_nm": {"along a": 7.04, "along c": 6.19}, "current_weighted_mean_free_path_nm": {"along a": 7.39, "along c": 6.7}}, "on_the_0_K_Fermi_surface": {"electron_phonon_coupling": 0.426, "transport_coupling": {"along a": 0.454, "along c": 0.48}, "log_mean_phonon_meV": 22.1, "squared_plasma_energy_eV2": {"along a": 34.9, "along c": 16.9}}}, "r²SCAN with spin–orbit coupling": {"resistivity_uohm_cm": {"295 K": {"along a": 14.3, "along c": 32.4, "mean": 17.6}, "373 K": {"along a": 19.0, "along c": 42.9, "mean": 23.3}, "673 K": {"along a": 36.6, "along c": 82.7, "mean": 45.0}}, "at_295_K": {"mean_free_path_nm": {"along a": 6.85, "along c": 5.82}, "current_weighted_mean_free_path_nm": {"along a": 7.24, "along c": 6.35}}, "on_the_0_K_Fermi_surface": {"electron_phonon_coupling": 0.469, "transport_coupling": {"along a": 0.499, "along c": 0.528}, "log_mean_phonon_meV": 22.8, "squared_plasma_energy_eV2": {"along a": 36.2, "along c": 16.7}}}}, "mean_resistivity_at_295_K": {"range_across_methods_as_percent_of_their_mean": 19.0, "over_copper's_in_the_same_functional": {"r²SCAN": 10.3, "PBEsol": 8.88, "RPBE": 8.9, "r²SCAN with spin–orbit coupling": 10.6}}, "convergence_in_r²SCAN_at_295_K": {"meshes": {"electrons": [20, 20, 4], "phonons": [5, 5, 1], "scattering": [20, 20, 8]}, "compared_with": "only a scattering mesh of half the divisions", "largest_change_of_the_resistivity_along_an_axis_percent": 0.0}, "run_times": ["r²SCAN relaxation of the crystal, with a search for lower electronic states, in the DFT code (8 atoms): 75 s on 32 vCPUs (Intel Xeon).", "PBEsol relaxation of the crystal, with a search for lower electronic states, in the DFT code (8 atoms): 62 s on 32 vCPUs (AMD EPYC 9755).", "RPBE relaxation of the crystal, with a search for lower electronic states, in the DFT code (8 atoms): 60 s on 32 vCPUs (Intel Xeon).", "r²SCAN phonons and phonon-limited resistivity, in the DFT code (8 atoms): 81 s on one H100.", "PBEsol phonons and phonon-limited resistivity, in the DFT code, 2 runs (8 atoms): 447 to 930 s each on 32 vCPUs (AMD EPYC, AMD EPYC 9755).", "RPBE phonons and phonon-limited resistivity, in the DFT code, 2 runs (8 atoms): 648 to 1,202 s each on 32 vCPUs (AMD EPYC, Intel Xeon).", "r²SCAN with spin–orbit coupling phonons and phonon-limited resistivity, in the DFT code, 2 runs (8 atoms): 5,068 to 6,229 s each on 32 vCPUs (Intel Xeon).", "r²SCAN phonons and phonon-limited resistivity, in the DFT code (8 atoms): 2,521 s on 32 vCPUs (AMD EPYC 9755)."]}